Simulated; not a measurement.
{"property": "XPS core-level shifts at a defect", "host": "zinc-blende ZnSe", "formula": "ZnSe", "space_group": "F-43m", "defect": "a vacancy of Zn next to a vacancy of Zn", "symbol": "v_Zn–v_Zn(-2)", "charge": -2, "series": ["Core-level shifts of the host's atoms around native defects in zinc-blende ZnSe"], "method": "Every value is calculated by DFT, and not measured, in the plane-wave PAW program VASP 6.6.1. The cell has 216 sites, on a lattice from r²SCAN in our DFT code, with one mean-value k-point, a cutoff of 320 eV, a finer grid for the density than usual and the PAW files Se_GW and Zn. The start is the lowest state of this charge in an earlier search of many sites, shapes and spins, in r²SCAN and HSE06. Its relaxation is in the meta-GGA r²SCAN, as a closed shell. That state's bonds, charges and core levels are used to choose at most three atoms, within 5.5 Å of the defect. On that structure, r²SCAN, the screened hybrid HSE06 and the GGA PBEsol give each one's binding energy as the difference of two total energies (ΔSCF), without and with a whole core hole. Its electron leaves the cell, the valence electrons relax, and the atoms and the other core electrons are held. The hole has no spin, and there is no spin–orbit coupling. Such an energy holds a constant of the PAW file, so only its shift is given, from a reference in the same supercell. Our own code aligns each cell with the perfect one by its far atoms' core levels, and takes out the potential of a charged defect's images, as Kumagai and Oba's point charges (Phys. Rev. B 89, 195205) in the crystal's calculated static permittivity. Bader charges are from critic2, with the smooth valence density summed in the whole density's basins, so they can differ from all-electron ones. The warm-ups start from neutral atoms' density, which in a charged cell draws a harmless warning from VASP's mixer (BRMIX).", "definitions": "A positive shift is to a higher binding energy. It's that between two peaks of one sample, with one Fermi level, in the limit of few defects. A defect that moves the Fermi level also moves all the peaks together, which isn't counted. A charged defect's own potential is counted, with no screening by free carriers or by a nearby defect of the other sign. The initial-state part is from the Kohn–Sham core level in the ground state, and the screening part is the rest, which is negative where the electrons screen the hole better than at the reference. The final state is the one that an SCF with a closed shell reached, and there are no satellites, widths or intensities. Few atoms lie beside a dilute defect, so a shift doesn't show that its peak could be seen. A small v is a vacancy.", "lab_check": "This method missed its lab check, whose mark was a mean miss of 25%. On 36 shifts of a host's atom with one or two known bonds changed, r²SCAN's mean miss was 0.63 eV, or 56% of the measured shifts' mean size (59% in HSE06 and 52% in PBEsol). Of the 34 that were measured at 0.3 eV or more, it gave 33 the right sign and 1 almost no shift, but it gave the smaller shift of Si–H in silicon the wrong sign. All are lines of O, C, Si, Ge or As, so no metal's line was checked, and none was measured at a lone defect in a bulk crystal. They are of the same bond at a surface, at an interface or in a film, where its strain, screening and charge differ. Our shift was too large in 13 of the 14 where our defect was charged (mostly O–H), and too small in 15 of the 22 where it was neutral. On 6 shifts between two forms of a guest, mostly in heavily doped or implanted samples, r²SCAN's mean miss was 2.55 eV (89%), with every sign right. Most of that miss is from two shifts in SiO₂ between forms of opposite charge, which it made about 2.5 times too large.", "known_error": "In our tests in r²SCAN, a cell about twice as large moved 35 shifts at 16 charged defects by a mean 0.02 eV (1.5% of their mean size) and at most 0.08, and 12 shifts at 6 neutral ones by a mean 0.04 eV (6%) and at most 0.15, at a deep defect in silicon. A cutoff of 600 eV with harder PAW files for the light elements moved 20 shifts by a mean 0.01 eV (0.7%). Like atoms' core levels in the perfect cells differ by up to 0.04 eV, and mostly by under 0.01, so a shift of under 0.1 eV means little. Searching 61 defects again, with three times the random moves, found a lower state at 7 of their 183 stable charges (4%).", "lines": [{"line": "Se 3d", "atom": "Se1", "which": "the Se whose bonds the defect changes most, or one of several such, which is on or near a site of its own, 1.9 Å from the nearest part of the defect", "neighbours_in_r²SCAN": "1 Se at 2.44 Å and 2 Zn at 2.49 Å", "Bader_charge_in_r²SCAN_e": -0.32, "against": "the line of Se in the perfect crystal", "note": "With the hole the lowest empty level lies only 0.15 eV in r²SCAN and 0.13 eV in PBEsol above the highest filled one, at this k-point, and the far atoms feel only part of the charge that they do of a hole in the perfect crystal (73% in PBEsol). So some charge may have fallen towards that hole, or another final state may lie close by, and this shift is less sure.", "shift_eV": {"r²SCAN": -0.18, "HSE06": -0.09, "PBEsol": -0.23}, "agreement_between_methods": "The three methods don't settle the sign, as at least one is within 0.1 eV of zero. They span 0.14 eV, or 84% of their mean size.", "parts_in_r²SCAN_eV": {"initial_state": 0.02, "screening": -0.2}, "alignment_and_images_included_in_r²SCAN_eV": -0.54, "reference_sites_in_r²SCAN": [{"neighbours": "4 Zn at 2.45 Å", "Bader_charge_e": -0.8}]}, {"line": "Zn 2p", "atom": "Zn19", "which": "the Zn whose bonds the defect changes most, or one of several such, which is on or near a site of its own, 4.3 Å from the nearest part of the defect", "neighbours_in_r²SCAN": "3 Se at 2.37 to 2.40 Å", "Bader_charge_in_r²SCAN_e": 0.77, "against": "the line of Zn in the perfect crystal", "shift_eV": {"r²SCAN": 0.18, "HSE06": 0.21, "PBEsol": 0.12}, "agreement_between_methods": "The three methods agree on the sign. They span 0.09 eV, or 53% of their mean size.", "parts_in_r²SCAN_eV": {"initial_state": 0.14, "screening": 0.04}, "alignment_and_images_included_in_r²SCAN_eV": -0.5, "reference_sites_in_r²SCAN": [{"neighbours": "4 Se at 2.45 Å", "Bader_charge_e": 0.8}]}, {"line": "Se 3d", "atom": "Se4", "which": "of the Se at and around the defect, the one with the largest initial-state shift, which is on or near a site of its own, 2.3 Å from the nearest part of the defect", "neighbours_in_r²SCAN": "3 Zn at 2.38 to 2.41 Å", "Bader_charge_in_r²SCAN_e": -0.75, "against": "the line of Se in the perfect crystal", "shift_eV": {"r²SCAN": -1.42, "HSE06": -1.47, "PBEsol": -1.32}, "agreement_between_methods": "The three methods agree on the sign. They span 0.15 eV, or 11% of their mean size.", "parts_in_r²SCAN_eV": {"initial_state": -1.44, "screening": 0.02}, "alignment_and_images_included_in_r²SCAN_eV": -0.53, "reference_sites_in_r²SCAN": [{"neighbours": "4 Zn at 2.45 Å", "Bader_charge_e": -0.8}]}], "structure_in_r²SCAN": {"shape": "A 4-fold site of Zn is empty. A 4-fold site of Zn is empty. The two empty sites are 4.01 Å apart. Of the host's other atoms, these have drawn together: Se–Se from 4.01 to 2.44 Å. Of the host's other atoms, these have drawn apart: Zn–Se from 2.45 to 3.59 Å.", "largest_force_eV_per_Å": 0.02, "triplet_above_the_closed_shell_at_this_structure_and_k_point_eV": 1.73, "nearest_and_most_shifted_atoms": {"columns": "atom, x, y and z (Å from the defect's middle), Bader charge (e), and initial-state shift (eV; Se 3d and Zn 2p) from its own site in the perfect crystal, or for one of the defect's own atoms from its reference", "rows": ["Se1 1.439 0.584 0.585 -0.32 +0.02", "Se2 1.522 2.307 2.308 -0.42 +0.07", "Se3 1.319 -2.716 -2.714 -0.75 -1.29", "Se4 -1.317 -2.708 -0.067 -0.75 -1.44", "Se5 -1.320 -0.064 -2.709 -0.75 -1.44", "Se6 -1.380 0.056 2.759 -0.76 -1.42", "Se7 -1.384 2.760 0.054 -0.76 -1.42", "Zn8 -2.738 -4.148 -1.328 +0.79 -0.81", "Zn9 -2.738 -1.327 -4.149 +0.79 -0.81", "Zn10 0.069 -4.161 -4.161 +0.79 -0.74", "Zn11 -0.070 -4.159 1.345 +0.78 -0.82", "Zn12 2.745 -1.485 -4.175 +0.78 -0.73", "Zn13 2.746 -4.176 -1.485 +0.78 -0.73", "Zn14 -0.071 1.346 -4.160 +0.78 -0.81", "Zn15 2.823 1.481 -1.281 +0.79 -0.54", "Zn16 2.823 -1.281 1.482 +0.79 -0.54", "Zn17 -2.722 -1.432 1.411 +0.78 -1.07", "Zn18 -2.724 1.414 -1.434 +0.78 -1.07", "Zn19 -0.339 4.478 4.478 +0.77 +0.14", "Se20 -4.219 -0.003 -0.005 -0.81 -0.83"]}, "primitive_cell_Å": ["2.8333 -2.8333 0.0000", "-2.8333 0.0000 -2.8333", "2.8333 2.8333 0.0000"], "supercell_matrix": [[-3, 0, 3], [-3, 0, -3], [-3, -6, -3]], "nearest_image_Å": 17}, "run_times": ["r²SCAN relaxation in VASP, with core levels and a triplet's single point (214 atoms): 2,525 s on 16 vCPUs (Intel Xeon).", "r²SCAN relaxation of the perfect cell in VASP, with core levels (216 atoms): 1,270 s on 16 vCPUs (AMD EPYC).", "r²SCAN single point in VASP, and its Bader charges in critic2, 2 runs (214 to 216 atoms): 962 to 2,167 s each on 16 vCPUs (AMD EPYC).", "r²SCAN single points without a core hole and with each, in VASP, from a semilocal warm-up, 3 runs (214 to 216 atoms): 1,303 to 2,520 s each on 16 vCPUs (AMD EPYC, Intel Xeon).", "HSE06 single point without a core hole, in VASP, from a semilocal warm-up, 2 runs (214 to 216 atoms): 4,819 to 6,090 s each on 16 vCPUs (AMD EPYC, Intel Xeon).", "HSE06 single point with a core hole, in VASP, from a semilocal warm-up, 5 runs (214 to 216 atoms): 4,186 to 7,215 s each on 16 vCPUs (AMD EPYC, Intel Xeon).", "PBEsol single points without a core hole and with each, in VASP, from a semilocal warm-up, 3 runs (214 to 216 atoms): 960 to 1,895 s each on 16 vCPUs (AMD EPYC, Intel Xeon).", "PBEsol single point without a core hole, in VASP, from a semilocal warm-up (216 atoms): 450 s on 16 vCPUs (AMD EPYC)."]}